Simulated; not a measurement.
{"formula": "Fe2Ru4GaAl", "space_group": "P4/mmm", "property": "relaxed structure and formation energy", "method": {"name": "r²SCAN", "program": "dft", "known_error": "On magnetic metals in our tests, it missed measured formation enthalpies by 0.08 eV per atom and volumes by 2% on average. Its competing phases and elements may have used any of our builds. Put on one zero, their energies agreed within 0.13 meV per atom in nine of ten, but about one magnetic run in fifty ended in another state."}, "notes": ["A learned potential took the relaxation's first steps, and DFT finished it. No distortion of lower symmetry was looked for, except any that an order of spins or orbitals brings, so the crystal may be unstable against one.", "The hull is built from a list of measured and predicted phases of these elements, in the same method. Most of those were relaxed by a learned potential and then loosely by DFT, which in a few left the potential's cell as it was.", "In our tests the cohesive energies of 22 transition metals missed by 0.4 eV per atom on average, and a compound carries its elements' errors in proportion.", "The states at the Fermi level are averaged over about 0.1 eV.", "A label such as Fe1 counts that element's sites, in the structure's order.", "Our list of phases has no other structure of this formula, so none was compared.", "r²SCAN puts the magnetic metals Cr, Fe and Co too low in energy beside many of their compounds, so one that has been made can seem unstable, most of all where that element is among its competing phases. In our tests, the formation energies of CoSb, Co₂P, Zr₂Co, HfCo₂, FeGe, FeSi and Cr₃Si lay about 0.1 to 0.2 eV per atom above measured ones, but those of Pt's alloys with Cr or Fe (CrPt₃, FePt, FePt₃ and Fe₃Pt) lay about as far below.", "r²SCAN can give a metal moments that are too large, or that the real one lacks, and can choose the wrong order."], "caution": "Some of these results are doubtful; see the notes after them.", "structure": {"cell": {"a": 4.204, "c": 5.948}, "sites": [["Fe", "1a", 0, 0, 0], ["Fe", "1d", 0.5, 0.5, 0.5], ["Ru", "4i", 0, 0.5, 0.249], ["Ga", "1b", 0, 0, 0.5], ["Al", "1c", 0.5, 0.5, 0]], "relaxed_in": "r²SCAN", "before_relaxation": {"source": "a calculated one from the Open Quantum Materials Database", "space_group": "P4/mmm", "cell": {"a": 4.229, "c": 5.98}, "sites": [["Fe", "1a", 0, 0, 0], ["Fe", "1d", 0.5, 0.5, 0.5], ["Ru", "4i", 0, 0.5, 0.2493], ["Ga", "1b", 0, 0, 0.5], ["Al", "1c", 0.5, 0.5, 0]]}}, "values": {"formation_energy_eV_per_atom": -0.309, "energy_above_hull_meV_per_atom": 0, "cohesive_energy_eV_per_atom": 5.43, "band_gap_eV": 0.0, "states_at_fermi_level_per_eV_per_atom": 0.62, "unenhanced_sommerfeld_coefficient_mJ_per_K2_per_mol_of_atoms": 1.46, "density_g_per_cm3": 9.68, "volume_Å3_per_atom": 13.14, "magnetic_order": "antiferromagnetic", "kind_of_order_is_decided_in_this_method": true, "net_moment_μB_per_formula_unit": 0.0, "dimensions_of_bonding": 3, "is_polar": false, "nearest_neighbours_Å": {"Fe–Ru": 2.57, "Ru–Al": 2.57, "Ru–Ga": 2.58}, "neighbours": {"Fe1": "8 Ru at 2.57 Å, 4 Al at 2.97 Å and 2 Ga at 2.97 Å", "Fe2": "8 Ru at 2.58 Å, 4 Ga at 2.97 Å and 2 Al at 2.97 Å", "Ru": "4 Fe (2 at 2.57 and 2 at 2.58 Å), 2 Al at 2.57 Å, 2 Ga at 2.58 Å and 6 Ru (1 at 2.96, 4 at 2.97 and 1 at 2.99 Å)", "Ga": "8 Ru at 2.58 Å and 6 Fe at 2.97 Å", "Al": "8 Ru at 2.57 Å and 6 Fe at 2.97 Å"}, "lowest_mixture_of_other_formulas": [{"formula": "Ru2FeAl", "space_group": "Fm-3m", "share_of_atoms": 0.5, "formation_energy_eV_per_atom": -0.389, "structure_is_by_analogy": true}, {"formula": "Ru2FeGa", "space_group": "Fm-3m", "share_of_atoms": 0.5, "formation_energy_eV_per_atom": -0.226, "structure_is_from": "the Materials Project"}], "energy_above_that_mixture_meV_per_atom": -1}, "notes_on_the_results": {"notes": ["The formation energy is relative to ferromagnetic bcc Fe, hcp Ru, α-Ga and fcc Al.", "In its magnetic order, a distortion strains the crystal by up to 0.2%, which is averaged out in the structure that is given."]}, "run_times": {"relaxation_and_ground_state": ["The learned potential PET-OMat, first guess at the structure, which DFT may not use (8 atoms): 10 s on 4 vCPUs (AMD EPYC).", "r²SCAN single point, 9 runs: from 6 s (8 atoms, 400 k-points, light settings) to 33 s (16 atoms, 200 k-points, spin-polarised, light settings) on 4 vCPUs (AMD EPYC), summing to 2.3 min.", "r²SCAN single point, 7 runs (spin-polarised): from 10 s (16 atoms, 200 k-points, light settings) to 16 s (16 atoms, 420 k-points) on 16 vCPUs (AMD EPYC), summing to 91 s.", "r²SCAN relaxation, 2 runs (spin-polarised, 4 steps): 10 s (8 atoms, 392 k-points) and 24 s (16 atoms, 225 k-points) on 16 vCPUs (AMD EPYC).", "r²SCAN single point with band energies (16 atoms, 420 k-points, bands at 299 k-points, spin-polarised): 45 s on 16 vCPUs (AMD EPYC).", "Together these used 55 vCPU-minutes."]}}